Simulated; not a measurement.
{"formula": "CoBr2", "space_group": "P-3m1", "property": "the electronic permittivity and Born charges in a chosen functional, on the same structure", "method": {"name": "the electrons' response, starting from the crystal as relaxed in r²SCAN+U+rVV10 (U = 2.3 eV on Co)", "program": "our DFT code", "settings": {"functional": "pbesol"}, "as_run": ["Our DFT code calculated the response to a field by perturbation theory in PBEsol, on the structure from r²SCAN+U+rVV10, in its magnetic order."], "in_general": "Perturbation theory in the chosen functional, with no U, gives the electrons' response to a uniform field, with local fields and exchange and correlation. The structure and magnetic order stay the ground state's, so a difference between functionals is the electrons' alone. Against about 20 crystals' measurements, the mean permittivity in PBEsol was typically 10% high, in r²SCAN 4% high and in HSE06 2% off, more at narrow gaps. Our DFT code, or in a repeat VASP, gives the permittivity and the Born charges, and our own scripts impose the crystal's symmetry and the charges' sum rule, and take square roots for the indices."}, "values": {"electronic_permittivity_in_PBEsol": null, "refractive_index_in_PBEsol": null, "birefringence_in_PBEsol": null}, "structure": {"cell": {"a": 3.745, "c": 6.101}, "sites": [["Co", "1a", 0, 0, 0], ["Br", "2d", "1/3", "2/3", 0.2356]], "relaxed_in": "r²SCAN+U+rVV10 (U = 2.3 eV on Co)", "starting_structure": "a calculated one from the Materials Project"}, "notes_on_the_results": {"notes": ["Our DFT code calculated the response to a field by perturbation theory in PBEsol, on the structure from r²SCAN+U+rVV10, in its magnetic order.", "This tool's values are printed only as calculated, and are too unsure to count as results. In PBEsol the least direct gap is under our limit of 0.3 eV, below which the response to a field may not be converged.", "Electronic permittivity ε∞, with the ions held: 26.07 in the plane of a and b and 5.26 along c, with a mean of 19.13. Well below the gap and above the vibrations, the mean gives a refractive index of 4.374, and the birefringence is 2.811, with the lower index for a field along c.", "Born charges in e, as means over directions: Co +1.73 (principal values +1.11, +2.04 and +2.04), Br −0.86 (principal values −1.02, −1.02 and −0.56)."]}, "run_times": {"this_calculation": ["Our DFT code, PBEsol single point (6 atoms, 144 k-points, spin-polarised): 10 s on 4 vCPUs (Intel Xeon).", "Our DFT code, PBEsol DFPT permittivity and Born charges with their ground state (6 atoms, 144 k-points, 896-point k-mesh for the field's response in a reduced basis, 1,600-point k-mesh for the sum of the electric susceptibility, spin-polarised): 1.7 min on 16 vCPUs (Intel Xeon).", "Together these used 28 vCPU-minutes."]}}